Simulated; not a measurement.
{"formula": "BaZnSi", "space_group": "P6_3/mmc", "property": "electric field gradients and quadrupole couplings", "method": {"name": "r²SCAN", "program": "dft", "known_error": "In our tests on 74 crystals, 83 quadrupole couplings of various elements lay typically 10% from the measured ones, and within 25% four times in five, though small ones can be far off."}, "notes": ["The gradients are for atoms at rest. Vzz is the tensor's principal value of largest size. A coupling is the size of eQVzz/h, for the isotope's tabulated quadrupole moment Q (Stone, IAEA, INDC(NDS)-0833, 2021). A site's number counts its element's sites in the structure's order.", "The remaining notes are on the crystal's structure and ground state.", "A crystal with this formula and space group has been made, but this one began from another, predicted structure, and needn't have the same arrangement of atoms."], "caution": "Some of these results are doubtful; see the notes after them.", "values": {"sites": {"Ba1": {"Vzz_1e21_V_per_m2": -7.49, "asymmetry": 0.0, "isotope": "137Ba", "quadrupole_coupling_size_MHz": 42.7, "highest_NQR_line_MHz": 21.4}, "Ba2": {"Vzz_1e21_V_per_m2": -9.4, "asymmetry": 0.0, "isotope": "137Ba", "quadrupole_coupling_size_MHz": 53.6, "highest_NQR_line_MHz": 26.8}, "Zn": {"Vzz_1e21_V_per_m2": 11.7, "asymmetry": 0.0, "Vzz_axis": "along c", "isotope": "67Zn", "quadrupole_coupling_size_MHz": 34.5, "highest_NQR_line_MHz": 10.3}, "Si": {"Vzz_1e21_V_per_m2": -0.83, "asymmetry": 0.0}}}, "structure": {"cell": {"a": 4.344, "c": 19.691}, "sites": [["Ba", "2a", 0, 0, 0], ["Ba", "2b", 0, 0, 0.25], ["Zn", "4f", "1/3", "2/3", 0.1247], ["Si", "4f", "1/3", "2/3", 0.6249]], "relaxed_in": "r²SCAN", "starting_structure": "a calculated one from the Alexandria database"}, "ground_state": {"method": "r²SCAN", "program": "dft", "energy_above_hull_meV_per_atom": 0, "magnetic_order": "none"}, "notes_on_the_results": {"notes": ["At Ba1, Ba2 and Si, a coarser mesh of k-points may change the gradient by up to a quarter, or by 0.04 × 10²¹ V/m² where it is small."]}, "run_times": {"this_property": ["r²SCAN single point with electric field gradients (12 atoms, 900 k-points): 8 s on 16 vCPUs (AMD EPYC).", "r²SCAN single point with electric field gradients (12 atoms, 432 k-points): 45 s on 4 vCPUs (Intel Xeon).", "Together these used 5.1 vCPU-minutes."]}}